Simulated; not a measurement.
{"formula": "Mg2Ni3Al", "space_group": "P6_3/mmc", "property": "optical response and colour of a metal", "method": {"name": "r²SCAN", "program": "dft", "known_error": "In our tests on 21 metals, its reflectance near 633 nm missed the measured one by 4 percentage points in the median, but by 19 to 28 in copper, TiN and AuAl₂, and in an earlier test by 38 in VN."}, "notes": ["The spectrum is that of independent particles, without local fields or spin–orbit coupling. The free electrons' damping isn't calculated, but taken as 0.1 eV. The transitions between bands are smeared by 0.1 eV, and their lifetimes, which would smooth peaks and dips, are left out.", "A reflectance is a flat surface's at normal incidence, and the colour is that of its mirror reflection in daylight. They and ε are means over polarisations. The film is free-standing and has that mean ε, and the sunlight is AM1.5G. The sphere is far smaller than the wavelength, and a value for a range is a mean over photon energy. The dip is the lowest clear local minimum from 390 to 750 nm, and its place is only rough.", "The lowest plasmon is taken as the first energy at which ε₁ rises through zero with an ε₂ under 2, or under 5 if that zero is sharp. The strongest peak of energy loss can lie far higher. Over 8 eV ε₁ often grazes zero, so the plasmon can be many eV wide, and another zero could have counted. Its energy hasn't been tested against measurement."], "structure": {"cell": {"a": 4.978, "c": 7.538}, "sites": [["Mg", "4f", "1/3", "2/3", 0.0662], ["Ni", "6h", 0.8274, 0.6548, 0.25], ["Al", "2a", 0, 0, 0]], "relaxed_in": "r²SCAN", "starting_structure": "a calculated one from the Open Quantum Materials Database"}, "values": {"unscreened_plasma_energy_of_free_electrons_eV": 4.73, "least_unscreened_plasma_energy_over_polarisations_eV": 3.73, "polarisation_of_plasmon_and_onset": "along c", "lowest_plasmon_eV": 14.48, "interband_onset_eV": null, "reflectance_percent": {"450 nm": 44, "550 nm": 57, "633 nm": 65, "650 nm": 66}, "permittivity_at_633_nm": {"ε1": -8.9, "ε2": 17}, "dip_in_reflectance": {"wavelength_nm": 430, "reflectance_percent": 43}, "interband_ε2": {"0.5 eV": 66, "0.75 eV": 53, "1 eV": 39, "1.25 eV": 30, "1.5 eV": 23, "2 eV": 16, "3 eV": 10, "5 eV": 6.3}, "plasmonic_quality_−ε1/ε2_at_633_nm": 0.54, "colour_CIELAB": {"L*": 80, "a*": 2, "b*": 13, "C*": 13}, "sunlight_absorbed_by_an_opaque_piece_percent": 36, "daylight_through_a_10_nm_film_percent": 31, "width_of_hyperbolic_range_eV": 0.0, "absorption_of_a_small_sphere_in_water_um2_per_um3": {"400 to 700 nm": 21, "700 to 1350 nm": 4.6}, "mean_interband_ε2_from_800_to_2500_nm": 40}, "ground_state": {"method": "r²SCAN", "program": "dft", "energy_above_hull_meV_per_atom": 0, "magnetic_order": "none"}, "notes_on_the_results": {"notes": ["The free electrons' plasma energy is 4.73 eV (3.7 across c and 6.3 along c). The plasmon is given for light polarised along c, where the crystal conducts best. That polarisation's ε₁ first rises through zero at 1.47 eV, but with an ε₂ of 23 that is too damped to count as a plasmon. The lowest zero that is sharp, or has little loss, is the plasmon at 14.48 eV.", "Up to 8 eV, the mean ε₂ of the transitions between bands has a local peak of 12 at 3.9 eV. For light polarised along c, the ε₂ of the transitions between bands is already over 1 at 0.3 eV, the lowest energy that is looked at, so no onset is given. A clear window, in which it stays under 1 just above the plasmon, is looked for only where the plasmon lies under 5 eV.", "The absorption of a small sphere of it in water has no strong, clear peak between 0.5 and 5 eV, but rises to 85 μm² per μm³ by 5 eV. The sphere's plasmon needs ε₁ near −3.5 and a small ε₂.", "From 2.61 eV to 3.96 eV, ε₁ is negative for one polarisation and positive for another, and that is the widest of several such stretches. But to count as hyperbolic it has to be larger in size than ε₂ in both, and no such range is 0.05 eV wide. Within that stretch it comes nearest at 2.96 eV, where ε is 3.5 + 9.4i across c and −6.4 + 11i along c."]}, "run_times": {"this_property": ["r²SCAN single point with independent-particle optics (12 atoms, 486 k-points, 160 bands, k·p interpolation between the k-points): 1.9 min on 4 vCPUs (AMD EPYC)."]}}